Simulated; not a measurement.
{"formula": "BaHfSi3O9", "space_group": "P-6c2", "property": "Bader charges", "method": {"name": "r²SCAN, with Bader's analysis of the density", "program": "our DFT code", "known_error": "In our tests on over 100 crystals, our DFT code's and VASP's mean charges of an element differed by 0.01 e in the median, and by about 0.3 e at most, in perchlorates, where our DFT code's match a calculation with all the electrons."}, "notes": ["Sites are numbered by element in the order of the structure's list, and are given only where an element's atoms differ by 0.05 e or more.", "A Bader charge is not an oxidation state: in a salt it's usually smaller, and in an alloy it also counts how the atoms share the space.", "Our own script averages the atoms' charges, and gives any maximum of the density on a bond between two like atoms of a non-metal or metalloid to those atoms.", "The values leave out spin–orbit coupling.", "The remaining notes are on the crystal's structure and ground state.", "The gap in r²SCAN is typically 20 to 30% too narrow, by our tests."], "structure": {"cell": {"a": 6.772, "c": 10.021}, "sites": [["Ba", "2a", 0, 0, 0], ["Hf", "2c", "1/3", "2/3", 0], ["Si", "6k", 0.4443, 0.0529, 0.25], ["O", "6k", 0.4202, 0.2827, 0.25], ["O", "12l", 0.0869, 0.4081, 0.1165]], "relaxed_in": "r²SCAN", "starting_structure": "a calculated one from the Materials Project"}, "values": {"mean_charges_e": {"Ba": 1.71, "Hf": 2.81, "Si": 3.33, "O": -1.61}, "charges_of_unlike_sites_e": {"O1": -1.7, "O2": -1.57}, "mean_basin_volumes_Å3": {"Ba": 26.6, "Hf": 9.8, "Si": 2.8, "O": 16.7}}, "ground_state": {"method": "r²SCAN", "program": "our DFT code", "energy_above_hull_meV_per_atom": 0, "magnetic_order": "none"}, "run_times": {"this_property": ["Our DFT code, r²SCAN single point with Bader charges (28 atoms, 144 k-points): 43 s on 4 vCPUs (AMD EPYC)."]}}